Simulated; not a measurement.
{"formula": "CdCoGe2O6", "space_group": "C2/c", "property": "magnetic ground state among collinear orders", "method": {"name": "r²SCAN+U (U = 2.3 eV on Co)", "program": "dft", "known_error": "On oxides and halides with a U in our tests, it told rightly whether a magnet has a net moment or is an antiferromagnet in 158 of 184, missed measured ordered moments by 0.3 μB on average, and gave an order to 10 of 11 that really have none. Its competing phases and elements may have used any of our builds. Put on one zero, their energies agreed within 0.13 meV per atom in nine of ten, but about one magnetic run in fifty ended in another state."}, "notes": ["The moments are spins alone, and a site's is that within a sphere whose radius is about 0.4 of its atom's shortest bond.", "A label such as O1 counts that element's sites, in the structure's order.", "In our tests on oxides, the gap in r²SCAN with a U missed measured ones by 0.5 eV on average, and was about as often too wide as too narrow."], "caution": "Some of these results are doubtful; see the notes after them.", "values": {"magnetic_order": "antiferromagnetic", "kind_of_order_is_decided_in_this_method": true, "net_moment_μB_per_formula_unit": 0.0, "site_moments_μB": {"Co": [2.63, -2.63], "O1": [0.04, -0.04]}, "list_of_orders": [{"order": "the ground state's order (spins opposed in none of the Co–Co pairs at 3.17 Å, all at 5.85 Å and all at 6.77 Å)", "energy_meV_per_magnetic_atom": -2.9}, {"order": "spins opposed in none of the Co–Co pairs at 3.17 Å, half at 5.85 Å and half at 6.77 Å", "energy_meV_per_magnetic_atom": -1.5}, {"order": "spins opposed in half of the Co–Co pairs at 3.17 Å, all at 5.85 Å and half at 6.77 Å", "energy_meV_per_magnetic_atom": -1.1}, {"order": "spins opposed in half of the Co–Co pairs at 3.17 Å, half at 5.85 Å and all at 6.77 Å", "energy_meV_per_magnetic_atom": -0.4}, {"order": "parallel spins", "energy_meV_per_magnetic_atom": 0}, {"order": "spins opposed in all of the Co–Co pairs at 3.17 Å, all at 5.85 Å and none at 6.77 Å", "energy_meV_per_magnetic_atom": 0.8}]}, "structure": {"cell": {"a": 9.976, "b": 9.165, "c": 5.359, "beta": 103.3}, "sites": [["Cd", "4e", 0, 0.2133, 0.25], ["Co", "4e", 0, 0.5924, 0.25], ["Ge", "8f", 0.2077, 0.0939, 0.784], ["O", "8f", 0.1136, 0.4144, 0.1316], ["O", "8f", 0.1282, 0.2501, 0.6448], ["O", "8f", 0.1426, 0.0506, 0.0607]], "relaxed_in": "r²SCAN+U (U = 2.3 eV on Co)", "starting_structure": "a calculated one from the Alexandria database"}, "ground_state": {"method": "r²SCAN+U", "program": "dft", "energy_above_hull_meV_per_atom": 4}, "notes_on_the_results": {"notes": ["By their coarse meshes of k-points, the list's energies can be several meV off.", "Spins are parallel out to 5.36 Å, and opposed in all of the Co–Co pairs at 5.85 Å and in all at 6.77 Å. The spins form alternating (100) layers, 4.9 Å apart.", "This is the lowest state found from 11 collinear starts. The list's distances and energies, per Co, are from rougher runs with fewer k-points, on the structure relaxed from parallel spins. With the full k-points, and relaxed only where that promised a gain, this state lies 2.9 meV per Co below parallel spins. Relaxing this order promised next to no gain, so its structure is the one to which the parallel start relaxed. The list leaves out further states, from +0.4 up.", "The electrons with a U may settle in several states, and this is the lowest that a search found in this cell."]}}